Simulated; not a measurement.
{"formula": "La(HCO2)3", "space_group": "R3m", "property": "lattice thermal conductivity", "of": {"temperature_K": 300}, "method": {"name": "the phonons' Boltzmann equation with three-phonon, four-phonon and isotope scattering, and wave-like tunnelling between branches, on forces from r²SCAN", "program": "The DFT code, phono3py 4.13 and FourPhonon 1.3, with our own scripts for the force constants", "known_error": "In our tests near 300 K, some in PBEsol, crystals that were too anharmonic for this method or had imaginary modes came out at 0.3 to 4 times the measured value."}, "notes": ["The crystal is taken as perfectly ordered, and any mixing of its elements on one kind of site, as in a solid solution, would usually lower the conductivity, and greatly if their masses differ widely.", "An element's sites are numbered in the order in which the structure lists them.", "Wavevectors q are in the reciprocal axes of the conventional cell. After ≡ comes the shortest equivalent one.", "The remaining notes are on the crystal's structure and ground state.", "The gap in r²SCAN is typically 20 to 30% too narrow, by our tests."], "caution": "Some of these results are doubtful; see the notes after them.", "structure": {"cell": {"a": 10.729, "c": 4.171}, "sites": [["La", "3a", 0, 0, 0], ["H", "9b", 0.1616, 0.8384, 0.4569], ["C", "9b", 0.1805, 0.8195, 0.2071], ["O", "9b", 0.135, 0.865, 0.9861], ["O", "9b", 0.248, 0.752, 0.1638]], "relaxed_in": "r²SCAN", "starting_structure": "a calculated one from the Materials Project"}, "values": {"conductivity_W_per_m_K": null}, "ground_state": {"method": "r²SCAN", "program": "dft", "energy_above_hull_meV_per_atom": 123, "magnetic_order": "none"}, "notes_on_the_results": {"notes": ["The conductivity isn't settled, since the calculation gives its phonons a mean width of 57.1% of their frequencies, counting none as over 100%, which is too wide for the method, whose limit is 8%. That width may be the method's error, since the crystal has stiff bonds, with phonons up to 3021 cm⁻¹, and where such bonds swing, as in a molecular ion, this method can overstate four-phonon scattering. Without four-phonon scattering, whose calculated rates are unsure once they are so high, the mean width would be 2.2%. The fitted force constants give no imaginary phonon.", "The solution itself came to 1.39 W/(m K), as a mean over directions. That and the figures below may be far off, and count as no values. In our tests, crystals that were too anharmonic mostly came out at 0.4 to 0.9 times their measured conductivities, but CuI at 4 times. The force constants were fitted to the forces in 108 randomly displaced supercells, with Born charges found by perturbation theory with r²SCAN.", "By direction, the solution came to 1.06 W/(m K) in the plane of a and b, and 2.06 along c.", "The heat capacity is 2.14 MJ/(m³ K). In displacements as large as classical thermal motion's, the cubic forces are 14% of the harmonic ones. The strongest bonds set that figure, which says little of a loosely held atom. Over all the modes, most of which carry little heat, the phonons' widths are on average 57.1% of their frequencies, and would be 2.2% without four-phonon scattering. Four-phonon collisions make 57% of the scattering of those that carry the heat.", "Half of the heat is carried by phonons below 42 cm⁻¹, and nine tenths below 89, in a spectrum that reaches 3021 and whose widest gap runs from 1687 to 3019. Half is carried by free paths of over 14 nm, in modes that hold 0.34% of the heat capacity. Half is carried by phonons that are faster than 3.0 km/s, and half by those that live longer than 2.9 ps. These medians follow whichever modes still carry the heat, so more scattering can raise them.", "By frequency, in steps of 20 cm⁻¹ from zero, the shares of the heat are 7, 28, 40, 11, 6, 3 and 2%, with 4% above 140. By branch, counted from the lowest at each wavevector, the first 6 carry 29, 34, 28, 4, 0 and 0%, and the other 33 together 4%.", "These are the 8 modes with the largest shares of the heat on this mesh of 825 wavevectors, each with its number of equivalent wavevectors, its frequency, speed and lifetime, and their joint share: branch 3 at q = (1/5, 0, 0), ×6, 42 cm⁻¹, 5.5 km/s, 4.4 ps, 8.3%; branch 1 at q = (1/5, 0, 0), ×6, 20 cm⁻¹, 3.1 km/s, 12 ps, 7.0%; branch 2 at q = (1/5, 0, 0), ×6, 21 cm⁻¹, 3.0 km/s, 12 ps, 6.6%; branch 3 at q = (0, 0, 1/11), ×2, 43 cm⁻¹, 5.7 km/s, 6.1 ps, 4.7%; branch 3 at q = (0, 1/5, 1/11), ×6, 60 cm⁻¹, 5.3 km/s, 2.8 ps, 4.5%; branch 3 at q = (1/5, 0, 1/11), ×6, 55 cm⁻¹, 5.0 km/s, 2.9 ps, 4.0%; branch 2 at q = (0, 1/5, 1/11), ×6, 32 cm⁻¹, 3.1 km/s, 5.2 ps, 2.9%; branch 2 at q = (1/5, 0, 1/11), ×6, 34 cm⁻¹, 3.2 km/s, 4.7 ps, 2.8%. The modes nearest Γ also stand for the longer waves that the mesh misses, so their shares, and those of the lowest frequencies, depend on the mesh. The four-phonon rates are sampled at random, so the lifetime and share of a mode that is scattered mostly that way can be far off.", "It would be 112% higher without four-phonon scattering, the same with one isotope of each element, and the same by relaxation times. Tunnelling between modes gives 57% of it, or 0.79 W/(m K), which is left out of the shares of the heat above. Our own correction for the longest sound waves, which phono3py's mesh samples poorly, gives 9% of the conductivity. In grains of 100 nm, whose walls scatter every phonon, it is 1.30 W/(m K), or 94% as much. That includes 0.79 W/(m K) of tunnelling, which was calculated again with the walls' scattering added to the modes' widths. Of the heat in those grains, tunnelling aside, half is carried below 45 cm⁻¹ and nine tenths below 99, and the lowest three branches carry 90%. With tunnelling, the conductivity within such a grain is 0.97 W/(m K) along a, 0.97 along b and 1.94 along c. Tunnelling isn't calculated again for the mean values without four-phonon scattering and with one isotope of each element, but is held at 0.79 W/(m K).", "By the fitted force constants, the lowest optical mode at Γ is 115 cm⁻¹, moving the atoms mostly perpendicular to c, with 61% of its kinetic energy on O (57% on O1), 22% on C and 14% on La; and the lowest mode of the waves that double the cell, at q = (0, 1/2, 1) ≡ (1/2, 1/2, 0), is 58 cm⁻¹, with 68% of its kinetic energy on La and 25% on O (14% on O2 and 11% on O1). A mode can be low because its atoms are heavy, so these shares needn't show which atom is held most loosely.", "At 300 K its phonons are strongly damped. Heat then also shifts their frequencies, which is left out, and can change the value by a third or more. The widths and the four-phonon share may be too high, and the conductivity too low, since the crystal has stiff bonds, with phonons up to 3021 cm⁻¹, and where such bonds swing, as in a molecular ion, this method can overstate four-phonon scattering. Hydrogen's zero-point motion is large, and its effect on the force constants is left out. In our test, r²SCAN gave LiH 1.5 times its measured conductivity, and NaH 3 times a pressed pellet's.", "A separate calculation of its harmonic spectrum, by frozen waves, found no imaginary mode at its own wavevectors."]}, "run_times": {"this_property": ["Drawing of randomly displaced supercells: 3 s on 4 vCPUs (AMD EPYC).", "r²SCAN single point, 70 runs: from 9 s (39 atoms, 2×2×2 k-mesh) to 20 s (52 atoms, 2×2×2 k-mesh) on 4 vCPUs (AMD EPYC), summing to 16 min.", "r²SCAN single point, 42 runs: from 6 s to 11 s (both of those: 65 atoms, 2×2×2 k-mesh) on 16 vCPUs (AMD EPYC), summing to 5.6 min.", "r²SCAN DFPT permittivity and Born charges with their ground state (13 atoms, 112 k-points, further k-points of its own for the field's response): 13 s on 4 vCPUs (Intel Xeon 6975P-C).", "phono3py and FourPhonon, phonon Boltzmann transport with three-phonon scattering and randomly sampled four-phonon processes, after a fit of force constants to given forces (13 atoms, 825 three-phonon q-points): 3.2 min on 16 vCPUs (AMD EPYC).", "Together these used 3.4 vCPU-hours."]}}